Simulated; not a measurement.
{"subject": "Segregation of As in place of Si, at charge +1, to the Σ19 (331)[1-10] symmetric tilt boundary of Si (diamond)", "series": ["Guests in place of Si at the Σ19 (331)[1-10] symmetric tilt boundary of Si (diamond), in which the guest or its charge changes", "As in place of Si, at charge +1, at the grain boundaries of Si (diamond), in which the boundary changes"], "method": "Plane-wave PAW r²SCAN, at a cutoff of 390 eV, with no spin–orbit coupling, zero-point energy or entropy. The periodic cell has 156 sites and one guest for every 0.97 nm² of the boundary, 10.2 Å from its images. Its size is fixed, and its second boundary is 16.3 Å away. The learned potential PET-MAD proposed forms at the boundary from 44 starts, and another from 80 more. r²SCAN relaxed 8 of those forms, mostly the likeliest to be lowest, and then 9 distortions of its lowest. The perfect crystal, in a cell of 216 sites, was searched likewise. Throughout, the perfect crystal included, the guest replaces one Si atom. It may prefer another sort of site, which isn't compared here. A guest beside a vacancy wasn't tried, and a large one may lie lower there. Relaxations ran to 0.015 eV/Å, looser than the program's default, on 5 k-points with a Gaussian smearing of 0.01 eV. Each energy is a single point, with a search for lower electronic states, extrapolated to no smearing. The other cells' meshes are about as dense. The other methods are such single points on r²SCAN's lowest structures, scaled to their own volume of Si: HSE06 (300 eV, lengths × 0.999), DD-PBE0 (300 eV, lengths × 1.0024) and PBEsol (300 eV, lengths × 0.9978). DD-PBE0 is the dielectric-dependent hybrid, with 8.5% of exact exchange, from r²SCAN's ε∞ of the crystal. The hybrids' search is the program's lighter one, without its test of stability. The cell's charge is fixed, on a uniform background. No energy or level is corrected for its images, whose effect only partly cancels between sites, and the boundary has no space charge of its own. Levels are one-electron energies, averaged over the k-points and counted from the perfect crystal's valence edge in the same method. Up to four near the gap are listed, if they lie in it or have a fifth of their weight near the guest. Neighbours are an element's atoms up to 1.25 times as far as its nearest. A Bader charge is left out where the program warned that the basins are ill-defined. A segregation energy is a form's energy less that of the guest's lowest form in the perfect crystal, so a negative one means that the boundary binds it. For that, the perfect crystal's form was copied to places in the middle of a grain of the same cell and relaxed there, and their mean is the zero. The other methods take one copy, and are corrected by how far that lies from the mean in r²SCAN. Whether the guest would dissolve or precipitate isn't tested.", "known_errors": "In our tests on 11 cases in semiconductors, twice the area moved the lowest segregation energy by 0.02 eV on average (5% of the mean size, and at most 0.15 eV). Harder searches on other potentials found a form over 0.05 eV lower, in the bulk or at the boundary, in none of 20 random cases.", "lab_check": "Too few measurements could be compared to pass or fail our segregation energies in semiconductors. The mean error of r²SCAN was 0.62 eV for 3 enthalpies in polycrystalline Si (52% of their size, with all of ours too weakly bound). The median of three of our higher-energy boundaries stood for a polycrystal.", "clean_boundary": {"method": "r²SCAN", "crystal": "diamond", "sigma": 19, "disorientation_deg": 26.53, "energy_J_m2": 0.342, "excess_volume_A": 0.04, "work_of_separation_J_m2": 3.09, "roomiest_hole_radius_A": 2.69, "roomiest_hole_radius_in_the_bulk_A": 2.36, "repeat_in_coincidence_cells": 1, "found_by": "A search of 798 trials on interatomic potentials, ranked by the learned PET-MAD, varied the grains' slide, the boundary's number of atoms and its repeat, at the crystal's composition. r²SCAN relaxed the lowest candidates, and this is the lowest of those that ended soundly, or the simplest that ties with it."}, "gap_of_the_perfect_crystal_eV": {"r²SCAN": 0.77, "HSE06": 1.13, "DD-PBE0": 0.99, "PBEsol": 0.47}, "in_the_perfect_crystal": [{"form": "in place of Si", "r²SCAN": {"site_without_the_guest": {"neighbours": "4 Si at a mean 2.36 Å", "Voronoi_volume_A3": 20.2}, "guest_to_neighbours_A": {"Si": [2.42, 2.42, 2.42, 2.42]}, "guest_Voronoi_volume_A3": 21.5, "largest_move_of_the_host_A": 0.07, "guest_Bader_charge_e": -1.21, "levels": []}}], "in_a_grains_middle": [{"form": "in place of Si", "r²SCAN": {"site_without_the_guest": {"neighbours": "4 Si at a mean 2.35 Å", "Voronoi_volume_A3": 20.0}, "guest_to_neighbours_A": {"Si": [2.4, 2.41, 2.43, 2.43]}, "guest_Voronoi_volume_A3": 21.3, "largest_move_of_the_host_A": 0.07, "levels": [], "copies_from_their_mean_eV": [-0.02, -0.02, -0.02, 0.02, 0.02, 0.02]}, "HSE06": {"levels": []}}], "at_the_boundary": [{"form": "in place of Si, 1.6 Å from the plane (the tightest site)", "such_places_per_nm2": 6.19, "r²SCAN": {"site_without_the_guest": {"neighbours": "4 Si at a mean 2.33 Å", "Voronoi_volume_A3": 19.1}, "guest_to_neighbours_A": {"Si": [2.35, 2.37, 2.42, 2.42]}, "guest_Voronoi_volume_A3": 20.2, "largest_move_of_the_host_A": 0.06, "levels": [], "segregation_energy_eV": -0.15}, "HSE06": {"levels": []}}, {"form": "in place of Si, on the plane", "such_places_per_nm2": 3.1, "r²SCAN": {"site_without_the_guest": {"neighbours": "4 Si at a mean 2.33 Å", "Voronoi_volume_A3": 19.4}, "guest_to_neighbours_A": {"Si": [2.38, 2.38, 2.41, 2.41]}, "guest_Voronoi_volume_A3": 20.5, "largest_move_of_the_host_A": 0.07, "levels": [], "segregation_energy_eV": -0.13}}, {"form": "in place of Si, 1.2 Å from the plane", "such_places_per_nm2": 6.19, "r²SCAN": {"site_without_the_guest": {"neighbours": "4 Si at a mean 2.35 Å", "Voronoi_volume_A3": 20.9}, "guest_to_neighbours_A": {"Si": [2.4, 2.42, 2.42, 2.45]}, "guest_Voronoi_volume_A3": 22.3, "largest_move_of_the_host_A": 0.08, "levels": [], "segregation_energy_eV": -0.1}}, {"form": "in place of Si, 3.8 Å from the plane", "such_places_per_nm2": 6.19, "r²SCAN": {"site_without_the_guest": {"neighbours": "4 Si at a mean 2.33 Å", "Voronoi_volume_A3": 19.6}, "guest_to_neighbours_A": {"Si": [2.35, 2.4, 2.42, 2.42]}, "guest_Voronoi_volume_A3": 20.8, "largest_move_of_the_host_A": 0.07, "levels": [], "segregation_energy_eV": -0.06}}, {"form": "in place of Si, 3.9 Å from the plane", "such_places_per_nm2": 6.19, "r²SCAN": {"site_without_the_guest": {"neighbours": "4 Si at a mean 2.37 Å", "Voronoi_volume_A3": 20.3}, "guest_to_neighbours_A": {"Si": [2.41, 2.41, 2.43, 2.48]}, "guest_Voronoi_volume_A3": 21.6, "largest_move_of_the_host_A": 0.08, "levels": [{"eV": 0.77, "filling": 0.0, "share_on_the_guest": 0.04, "share_within_3.2_A": 0.2}], "segregation_energy_eV": 0.0}}, {"form": "in place of Si, on the plane (the roomiest site)", "such_places_per_nm2": 3.1, "r²SCAN": {"site_without_the_guest": {"neighbours": "4 Si at a mean 2.38 Å", "Voronoi_volume_A3": 21.9}, "guest_to_neighbours_A": {"Si": [2.4, 2.4, 2.51, 2.51]}, "guest_Voronoi_volume_A3": 23.5, "largest_move_of_the_host_A": 0.09, "levels": [{"eV": 0.69, "filling": 0.0, "share_on_the_guest": 0.07, "share_within_3.2_A": 0.31}], "segregation_energy_eV": 0.05}}], "lowest_form": {"segregation_energy_eV": {"r²SCAN": -0.15, "HSE06": -0.15, "DD-PBE0": -0.14, "PBEsol": -0.14}, "agreement": "The methods agree on the sign. In r²SCAN, HSE06, DD-PBE0 and PBEsol the boundary binds the guest. They span 0.01 eV, or 7% of the largest."}, "structure": {"about": "The lowest form at the boundary, relaxed in r²SCAN, in Å, from the guest outwards. The boundary is normal to z.", "cell": [[5.774, 8.39, 0.0], [-5.774, 8.39, 0.0], [0.0, 0.0, 32.549]], "atoms": "As 0.00 0.00 0.00; Si 0.00 0.96 -2.14; Si 0.00 1.64 1.71; Si 1.97 -1.30 0.49; Si -1.97 -1.30 0.49; Si 0.00 -0.01 3.33; Si 0.00 -0.92 -3.54; Si 1.93 -1.28 2.87; Si -1.93 -1.28 2.87; Si -1.94 2.28 -2.25; Si 1.94 2.28 -2.25; Si 1.91 -3.14 -0.96; Si -1.91 -3.14 -0.96; Si 3.86 0.02 0.00; Si -3.86 0.02 0.00; Si -1.94 2.96 1.66; Si 1.94 2.96 1.66; Si 1.93 -2.23 -3.17; Si -1.93 -2.23 -3.17; Si 1.92 3.96 -0.54; Si -1.92 3.96 -0.54; Si 0.00 -4.44 -0.54; Si -3.85 0.93 -2.10; Si 3.85 0.93 -2.10; Si -3.86 1.62 1.67; Si 3.86 1.62 1.67; Si 3.86 0.00 3.32; Si -3.86 0.00 3.32; Si 3.85 -0.91 -3.54; Si -3.85 -0.91 -3.54; Si 0.00 5.26 -0.95; Si 0.00 0.93 5.43; Si 1.93 -3.15 4.27; Si -1.93 -3.15 4.27; Si 0.00 -5.42 1.67; Si 0.00 0.00 -5.70; Si 1.92 3.14 -4.45; Si -1.92 3.14 -4.45; Si 1.92 3.95 3.87; Si -1.92 3.95 3.87; Si 0.00 -4.44 3.87; Si -1.93 2.26 5.58; Si 1.93 2.26 5.58; Si 1.93 1.32 -5.98; Si -1.93 1.32 -5.98; Si 1.92 -3.94 -4.79; Si -1.92 -3.94 -4.79; Si 0.00 -6.12 -2.25; Si 0.00 4.45 -4.79; Si -3.85 0.93 5.42; Si 3.85 0.93 5.42; Si 0.00 5.25 4.27; Si 3.85 -0.01 -5.70; Si -3.85 -0.01 -5.70; Si 0.00 -5.25 -4.45; Si 0.00 -0.92 6.85; Si 0.00 6.16 -3.16; Si 1.93 -2.23 6.48; Si -1.93 -2.23 6.48; Si 0.00 7.11 0.48; Si 0.00 -1.74 -7.27; Si 0.00 7.11 2.86; Si 1.93 -3.07 -6.99; Si -1.93 -3.07 -6.99; Si 3.85 -0.91 6.86; Si -3.85 -0.91 6.86; Si 0.00 -6.13 5.58; Si 3.85 -1.73 -7.28; Si -3.85 -1.73 -7.28; Si 1.92 3.13 7.77; Si -1.92 3.13 7.77; Si 1.92 2.20 -8.18; Si -1.92 2.20 -8.18; Si 0.00 5.32 -6.99; Si 0.00 6.16 6.49; Si 0.00 -0.02 9.01; Si 0.00 3.51 -8.52; Si 1.93 -3.95 8.11; Si -1.93 -3.95 8.11; Si 0.00 4.44 8.11; Si 0.00 -7.07 -5.98; Si 0.00 -5.26 7.77; Si 0.00 -0.84 -9.43; Si -1.92 1.32 9.30; Si 1.92 1.32 9.30; Si 3.85 -0.01 9.02; Si -3.85 -0.01 9.02; Si 1.92 0.48 -9.81; Si -1.92 0.48 -9.81; Si 1.92 -4.88 -8.52; Si -1.92 -4.88 -8.52; Si 3.85 -0.84 -9.44; Si -3.85 -0.84 -9.44; Si 0.00 -6.19 -8.18; Si 0.00 -1.74 10.59; Si 1.93 -3.07 10.31; Si -1.93 -3.07 10.31; Si 0.00 -2.68 -10.87; Si 3.85 -1.74 10.59; Si -3.85 -1.74 10.59; Si 0.00 4.38 -10.72; Si 0.00 5.32 10.31; Si 1.92 -4.01 -10.72; Si -1.93 -4.01 -10.72; Si 0.00 -7.07 9.30; Si 3.85 -2.68 -10.87; Si -3.85 -2.68 -10.87; Si 1.92 2.19 11.50; Si -1.92 2.19 11.50; Si 1.92 1.39 -12.02; Si -1.92 1.39 -12.02; Si 0.00 3.50 11.84; Si 0.00 -7.91 -9.81; Si 0.00 2.69 -12.42; Si 0.00 -0.84 12.75; Si 1.92 -4.89 11.84; Si -1.93 -4.89 11.84; Si 0.00 -6.20 11.50; Si 0.00 -1.74 -12.96; Si 1.92 0.48 13.12; Si -1.92 0.48 13.12; Si 3.85 2.69 -12.42; Si -3.85 2.69 -12.42; Si -3.85 -0.84 12.75; Si 3.85 -0.84 12.75; Si 1.92 -0.47 -13.43; Si -1.93 -0.47 -13.43; Si 3.85 -1.74 -12.97; Si -3.85 -1.74 -12.97; Si 0.00 -7.00 -12.02; Si 0.00 -2.68 14.19; Si 0.00 4.38 14.03; Si 1.92 -4.01 14.03; Si -1.93 -4.01 14.03; Si 3.85 -2.68 14.19; Si -3.85 -2.68 14.19; Si 0.00 -3.37 -14.61; Si 0.00 3.68 -14.62; Si 0.00 -7.91 13.12; Si 1.92 -4.71 -14.62; Si -1.93 -4.71 -14.62; Si 1.92 1.39 15.34; Si -1.93 1.39 15.34; Si 1.92 5.02 -14.62; Si -1.93 5.02 -14.62; Si 0.00 7.92 -13.43; Si 1.92 -0.47 -15.80; Si -1.92 -0.47 -15.80; Si 0.00 2.69 15.73; Si 0.00 -1.75 -16.27; Si 3.85 2.69 15.73; Si -3.85 2.69 15.73; Si 3.85 -1.75 -16.27; Si -3.85 -1.75 -16.27; Si 0.00 -7.00 15.34; Si 0.00 7.92 -15.81"}, "run_times": ["relaxations with the learned potential PET-MAD, which propose the guest's sites, 2 runs (156 to 216 atoms): 64 to 98 s each on 16 vCPUs (AMD EPYC).", "r²SCAN relaxation, 30 runs (156 to 216 atoms): 62 to 207 s each on 8 vCPUs (AMD EPYC).", "drawing starts for a learned potential, 2 runs (156 to 216 atoms): 3 s each on 4 vCPUs (AMD EPYC).", "relaxations with a learned potential, and not DFT, 2 runs (156 to 216 atoms): 2 s each on one shared H100.", "r²SCAN single point, with a search for lower electronic states, in the DFT code, 2 runs (216 atoms): 13 to 22 s each on one H200.", "r²SCAN single point, with a search for lower electronic states, in the DFT code, 13 runs (156 atoms): 244 to 425 s each on 8 vCPUs (AMD EPYC).", "r²SCAN band edges of the perfect crystal (2 atoms): 3 s on 16 vCPUs (AMD EPYC).", "HSE06 stresses of the perfect crystal, for its lattice, in the DFT code (2 atoms): 7 s on 16 vCPUs (AMD EPYC).", "HSE06 single point, with a search for lower electronic states, in the DFT code, 3 runs (156 atoms): 18 to 25 s each on one H200.", "HSE06 band edges of the perfect crystal (2 atoms): 5 s on 16 vCPUs (AMD EPYC).", "r²SCAN electronic permittivity of the perfect crystal (2 atoms): 3 s on 16 vCPUs (AMD EPYC).", "DD-PBE0 stresses of the perfect crystal, for its lattice, in the DFT code (2 atoms): 12 s on 16 vCPUs (AMD EPYC).", "DD-PBE0 single point, with a search for lower electronic states, in the DFT code, 2 runs (156 atoms): 19 to 24 s each on one H200.", "DD-PBE0 band edges of the perfect crystal (2 atoms): 5 s on 16 vCPUs (AMD EPYC).", "PBEsol stresses of the perfect crystal, for its lattice, in the DFT code (2 atoms): 3 s on 16 vCPUs (AMD EPYC).", "PBEsol single point, with a search for lower electronic states, in the DFT code, 3 runs (156 atoms): 130 to 160 s each on 8 vCPUs (AMD EPYC).", "PBEsol band edges of the perfect crystal (2 atoms): 3 s on 16 vCPUs (AMD EPYC).", "DD-PBE0 single point, with a search for lower electronic states, in the DFT code (156 atoms): 32 s on one H100."]}